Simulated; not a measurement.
{"formula": "CsBiCr2O8", "space_group": "C2/m", "property": "relaxed structure and formation energy", "method": {"name": "r²SCAN", "program": "dft", "known_error": "On oxides and halides in our tests, it missed measured formation enthalpies by 0.07 eV per atom and volumes by 1% on average. Its competing phases and elements may have used any of our builds. Put on one zero, their energies agreed within 0.13 meV per atom in nine of ten, but about one magnetic run in fifty ended in another state."}, "notes": ["The values with spin–orbit coupling rest on a further run, with no atom moved. All the others leave it out. In our tests on four compounds of Pb, formation energies lay 0.12 eV per atom below measured enthalpies on average without the coupling, and 0.03 below with it.", "The hull is built from a list of measured and predicted phases of these elements, in the same method. Most of those were relaxed by a learned potential and then loosely by DFT, which in a few left the potential's cell as it was.", "In our tests the cohesive energies of 22 transition metals missed by 0.4 eV per atom on average, and a compound carries its elements' errors in proportion.", "Without spin–orbit coupling, which lowers free atoms of Tl, Pb, Bi and Po, the cohesive energy is too high.", "A label such as O1 counts that element's sites, in the structure's order.", "The gap in r²SCAN is typically 20 to 30% too narrow, by our tests.", "With spin–orbit coupling a gap in r²SCAN is usually too narrow, so it needn't be nearer the real one than the gap without."], "values": {"formation_energy_eV_per_atom": -1.846, "energy_above_hull_meV_per_atom": 0, "cohesive_energy_eV_per_atom": 4.57, "band_gap_eV": 1.98, "gap_is_direct": false, "least_direct_gap_eV": 2.29, "density_g_per_cm3": 4.13, "volume_Å3_per_atom": 19.23, "magnetic_order": "none", "formation_energy_with_spin_orbit_eV_per_atom": -1.8, "band_gap_with_spin_orbit_eV": 1.84, "least_direct_gap_with_spin_orbit_eV": 2.22, "dimensions_of_bonding": 3, "is_polar": false, "nearest_neighbours_Å": {"Cr–O": 1.6, "Bi–O": 2.31, "Cs–O": 3.12}, "neighbours": {"Cs": "10 O (4 at 3.12, 2 at 3.29 and 4 at 3.48 Å)", "Bi": "6 O (2 at 2.31 and 4 at 2.32 Å) [BiO₆ octahedron, angles 85 to 95°]", "Cr": "4 O (1 at 1.60, 1 at 1.65 and 2 at 1.66 Å) [CrO₄ tetrahedron]", "O1": "1 Cr at 1.65 Å and 1 Bi at 2.31 Å (Cr–O–Bi 141°)", "O2": "1 Cr at 1.60 Å and 3 Cs (1 at 3.29 and 2 at 3.48 Å)", "O3": "1 Cr at 1.66 Å, 1 Bi at 2.32 Å (Cr–O–Bi 131°) and 1 Cs at 3.12 Å"}, "shortest_distances_of_other_pairs_Å": {"Bi–Cr": 3.64, "Cs–Cr": 3.97}, "lowest_mixture_of_other_formulas": [{"formula": "Cs2Cr2O7", "space_group": "C2/c", "share_of_atoms": 0.458, "formation_energy_eV_per_atom": -2.046, "structure_is_by_analogy": true}, {"formula": "Bi2Cr4O15", "space_group": "P-1", "share_of_atoms": 0.35, "formation_energy_eV_per_atom": -1.683}, {"formula": "Bi6Cr2O15", "space_group": "Ccc2", "share_of_atoms": 0.192, "formation_energy_eV_per_atom": -1.559, "structure_is_from": "the Materials Project"}], "energy_above_that_mixture_meV_per_atom": -20}, "structure": {"cell": {"a": 9.002, "b": 5.859, "c": 8.824, "beta": 97.38}, "sites": [["Cs", "2a", 0, 0, 0], ["Bi", "2c", 0, 0, 0.5], ["Cr", "4i", 0.3909, 0, 0.7034], ["O", "4i", 0.2581, 0, 0.5562], ["O", "4i", 0.3228, 0, 0.862], ["O", "8j", 0.0049, 0.2671, 0.3059]], "relaxed_in": "r²SCAN", "before_relaxation": {"source": "a guess, made by putting other elements into another crystal's structure, and relaxing or resizing it with learned potentials", "space_group": "C2/m", "cell": {"a": 9.261, "b": 5.814, "c": 8.836, "beta": 95.17}, "sites": [["Cs", "2a", 0, 0, 0], ["Bi", "2c", 0, 0, 0.5], ["Cr", "4i", 0.3771, 0, 0.7036], ["O", "4i", 0.2501, 0, 0.5594], ["O", "4i", 0.3086, 0, 0.8645], ["O", "8j", 0.0204, 0.2655, 0.3073]]}}, "notes_on_the_results": {"notes": ["DFT reaches this structure both by itself and after a learned potential has taken the relaxation's first steps. No distortion of lower symmetry was looked for, except any that an order of spins or orbitals brings, so the crystal may be unstable against one.", "Through its 6 O, Bi shares corners with 6 Cr. Through its 4 O, Cr shares corners with 3 Bi. That count leaves out Cs.", "The formation energy is relative to bcc Cs, rhombohedral Bi, antiferromagnetic bcc Cr and O₂ molecules.", "Another structure of this formula, one from Alexandria in space group P-3, lies 3 meV per atom above the crystal, which counts as a tie, and its volume is about 2% smaller.", "No moments survive from a start with parallel spins.", "The band gap is indirect, from Γ to the zone-boundary point k = (1, 0, 0). The least direct gap lies at the zone-boundary point k = (0, 0, 0.5). Here k is in the reciprocal axes of the conventional cell."]}, "run_times": {"relaxation_and_ground_state": ["The learned potential PET-OMat, first guess at the structure, which DFT may not use (12 atoms): 15 s on 4 vCPUs (Intel Xeon).", "r²SCAN single point, 4 runs (12 atoms): from 7 s (30 k-points) to 32 s (192 k-points) on 4 vCPUs (Intel Xeon), summing to 84 s.", "r²SCAN relaxation, 2 runs (12 atoms, 48 k-points): 8 s (2 steps) and 23 s (8 steps) on 16 vCPUs (Intel Xeon).", "r²SCAN relaxation (12 atoms, 30 k-points, 6 steps): 24 s on 4 vCPUs (Intel Xeon).", "r²SCAN single point with band energies (12 atoms, 48 k-points, bands at 78 k-points): 10 s on 16 vCPUs (Intel Xeon).", "r²SCAN single point with band energies (12 atoms, 48 k-points, bands at 15 k-points): 15 s on 4 vCPUs (Intel Xeon).", "r²SCAN+SOC single point with band energies, 2 runs (12 atoms, 30 k-points): 9 s (bands at 11 k-points) and 22 s (with a search for the band edges over many further k-points) on 16 vCPUs (Intel Xeon).", "Together these used 28 vCPU-minutes."]}}